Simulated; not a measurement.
{"formula": "Sr3Y(BO3)3", "space_group": "R-3", "property": "infrared spectrum", "method": {"name": "r²SCAN, from the harmonic vibrations at Γ and the Born charges", "program": "dft", "known_error": "In our tests of r²SCAN on 200 measured infrared and Raman lines of 41 crystals, half of the frequencies were within 1.6% and nine in ten within 7%, soft ones worst, but no intensity was compared with a measurement."}, "notes": ["By symmetry, the optical modes are 15Ag + 15Eg, seen in Raman spectra alone; and 16Au + 16Eu, seen in infrared spectra alone.", "The lines are at their harmonic, transverse frequencies. Stability away from Γ wasn't calculated. Intensities are areas, averaged over directions and for a mole of the formula as it's written. A relative one has the largest as 100, and is null where symmetry forbids the line. Brackets give the direction of the field that is absorbed. Only the main shares of the kinetic energy are given. A line with no motion named may still stretch bonds.", "The remaining notes are on the crystal's structure and ground state.", "The gap in r²SCAN is typically 20 to 30% too narrow, by our tests."], "caution": "Some of these results are doubtful; see the notes after them.", "structure": {"cell": {"a": 12.372, "c": 9.382}, "sites": [["Sr", "18f", 0.0418, 0.4647, 0.3132], ["Y", "3a", 0, 0, 0], ["Y", "3b", 0, 0, 0.5], ["B", "18f", 0.0561, 0.2013, 0.2378], ["O", "18f", 0.0068, 0.7408, 0.8072], ["O", "18f", 0.0465, 0.8797, 0.1443], ["O", "18f", 0.0584, 0.1763, 0.3816]], "relaxed_in": "r²SCAN", "starting_structure": "a calculated one from the Materials Project"}, "values": {"infrared_active_lines": 32, "strongest_line_cm-1": 1195, "its_intensity_km_per_mol": 3763, "total_intensity_km_per_mol": 12008, "highest_polar_longitudinal_frequency_cm-1": 1355, "lines": [{"frequency_cm-1": 69, "symmetry": "Ag", "relative_intensity": null, "raman_active": true, "kinetic_energy": "Sr 57%, O 41%"}, {"frequency_cm-1": 80, "symmetry": "Au (∥ c)", "relative_intensity": 0, "raman_active": false, "kinetic_energy": "Sr 64%, O 31%"}, {"frequency_cm-1": 92, "symmetry": "Eu (⊥ c)", "relative_intensity": 1, "raman_active": false, "kinetic_energy": "Sr 72%, Y 16%"}, {"frequency_cm-1": 98, "symmetry": "Eg", "relative_intensity": null, "raman_active": true, "kinetic_energy": "Sr 92%"}, {"frequency_cm-1": 108, "symmetry": "Ag", "relative_intensity": null, "raman_active": true, "kinetic_energy": "Sr 85%"}, {"frequency_cm-1": 108, "symmetry": "Eu (⊥ c)", "relative_intensity": 1, "raman_active": false, "kinetic_energy": "Sr 57%, O 28%"}, {"frequency_cm-1": 109, "symmetry": "Au (∥ c)", "relative_intensity": 3, "raman_active": false, "kinetic_energy": "Sr 40%, O 30%, Y 25%"}, {"frequency_cm-1": 121, "symmetry": "Eg", "relative_intensity": null, "raman_active": true, "kinetic_energy": "Sr 73%, O 25%"}, {"frequency_cm-1": 123, "symmetry": "Ag", "relative_intensity": null, "raman_active": true, "kinetic_energy": "Sr 51%, O 45%"}, {"frequency_cm-1": 129, "symmetry": "Au (∥ c)", "relative_intensity": 0, "raman_active": false, "kinetic_energy": "Sr 45%, Y 41%"}, {"frequency_cm-1": 137, "symmetry": "Ag", "relative_intensity": null, "raman_active": true, "kinetic_energy": "Sr 48%, O 44%"}, {"frequency_cm-1": 139, "symmetry": "Eu (⊥ c)", "relative_intensity": 3, "raman_active": false, "kinetic_energy": "O 38%, Y 31%, Sr 29%"}, {"frequency_cm-1": 148, "symmetry": "Au (∥ c)", "relative_intensity": 0, "raman_active": false, "kinetic_energy": "O 43%, Sr 33%, Y 19%"}, {"frequency_cm-1": 153, "symmetry": "Eu (⊥ c)", "relative_intensity": 5, "raman_active": false, "kinetic_energy": "O 53%, Y 24%, Sr 19%"}, {"frequency_cm-1": 154, "symmetry": "Eg", "relative_intensity": null, "raman_active": true, "kinetic_energy": "Sr 74%, O 23%"}, {"frequency_cm-1": 172, "symmetry": "Eu (⊥ c)", "relative_intensity": 10, "raman_active": false, "kinetic_energy": "O 65%", "motion": "shifts BO₃ groups"}, {"frequency_cm-1": 173, "symmetry": "Eg", "relative_intensity": null, "raman_active": true, "kinetic_energy": "O 74%, Sr 24%", "motion": "turns BO₃ groups"}, {"frequency_cm-1": 183, "symmetry": "Ag", "relative_intensity": null, "raman_active": true, "kinetic_energy": "O 50%, Sr 45%"}, {"frequency_cm-1": 190, "symmetry": "Eg", "relative_intensity": null, "raman_active": true, "kinetic_energy": "O 77%", "motion": "shifts BO₃ groups"}, {"frequency_cm-1": 190, "symmetry": "Eu (⊥ c)", "relative_intensity": 16, "raman_active": false, "kinetic_energy": "O 50%, Sr 38%"}, {"frequency_cm-1": 194, "symmetry": "Au (∥ c)", "relative_intensity": 6, "raman_active": false, "kinetic_energy": "O 55%, Sr 30%"}, {"frequency_cm-1": 196, "symmetry": "Au (∥ c)", "relative_intensity": 0, "raman_active": false, "kinetic_energy": "O 60%, Sr 24%"}, {"frequency_cm-1": 214, "symmetry": "Eg", "relative_intensity": null, "raman_active": true, "kinetic_energy": "O 73%, Sr 21%"}, {"frequency_cm-1": 215, "symmetry": "Eu (⊥ c)", "relative_intensity": 3, "raman_active": false, "kinetic_energy": "O 74%"}, {"frequency_cm-1": 224, "symmetry": "Ag", "relative_intensity": null, "raman_active": true, "kinetic_energy": "O 84%", "motion": "turns BO₃ groups"}, {"frequency_cm-1": 226, "symmetry": "Au (∥ c)", "relative_intensity": 7, "raman_active": false, "kinetic_energy": "O 62%, Y 27%"}, {"frequency_cm-1": 243, "symmetry": "Ag", "relative_intensity": null, "raman_active": true, "kinetic_energy": "O 83%, B 15%", "motion": "shifts BO₃ groups"}, {"frequency_cm-1": 250, "symmetry": "Au (∥ c)", "relative_intensity": 4, "raman_active": false, "kinetic_energy": "O 68%, Y 21%"}, {"frequency_cm-1": 253, "symmetry": "Eu (⊥ c)", "relative_intensity": 3, "raman_active": false, "kinetic_energy": "O 54%, Y 25%"}, {"frequency_cm-1": 270, "symmetry": "Eg", "relative_intensity": null, "raman_active": true, "kinetic_energy": "O 83%", "motion": "shifts BO₃ groups"}, {"frequency_cm-1": 312, "symmetry": "Eg", "relative_intensity": null, "raman_active": true, "kinetic_energy": "O 88%"}, {"frequency_cm-1": 315, "symmetry": "Eu (⊥ c)", "relative_intensity": 8, "raman_active": false, "kinetic_energy": "O 77%, Y 15%", "motion": "turns BO₃ groups"}, {"frequency_cm-1": 322, "symmetry": "Eg", "relative_intensity": null, "raman_active": true, "kinetic_energy": "O 95%", "motion": "turns BO₃ groups"}, {"frequency_cm-1": 323, "symmetry": "Au (∥ c)", "relative_intensity": 11, "raman_active": false, "kinetic_energy": "O 74%, Y 18%", "motion": "stretches Y–O"}, {"frequency_cm-1": 341, "symmetry": "Eu (⊥ c)", "relative_intensity": 11, "raman_active": false, "kinetic_energy": "O 70%, Y 25%", "motion": "stretches Y–O"}, {"frequency_cm-1": 343, "symmetry": "Au (∥ c)", "relative_intensity": 3, "raman_active": false, "kinetic_energy": "O 87%", "motion": "turns BO₃ groups"}, {"frequency_cm-1": 360, "symmetry": "Ag", "relative_intensity": null, "raman_active": true, "kinetic_energy": "O 90%"}, {"frequency_cm-1": 407, "symmetry": "Ag", "relative_intensity": null, "raman_active": true, "kinetic_energy": "O 90%", "motion": "turns BO₃ groups"}, {"frequency_cm-1": 579, "symmetry": "Au (∥ c)", "relative_intensity": 0, "raman_active": false, "kinetic_energy": "O 90%", "motion": "bends BO₃ groups"}, {"frequency_cm-1": 580, "symmetry": "Eg", "relative_intensity": null, "raman_active": true, "kinetic_energy": "O 89%", "motion": "bends BO₃ groups"}, {"frequency_cm-1": 582, "symmetry": "Eu (⊥ c)", "relative_intensity": 0, "raman_active": false, "kinetic_energy": "O 89%", "motion": "bends BO₃ groups"}, {"frequency_cm-1": 586, "symmetry": "Ag", "relative_intensity": null, "raman_active": true, "kinetic_energy": "O 90%", "motion": "bends BO₃ groups"}, {"frequency_cm-1": 591, "symmetry": "Au (∥ c)", "relative_intensity": 0, "raman_active": false, "kinetic_energy": "O 91%", "motion": "bends BO₃ groups"}, {"frequency_cm-1": 603, "symmetry": "Eg", "relative_intensity": null, "raman_active": true, "kinetic_energy": "O 91%", "motion": "bends BO₃ groups"}, {"frequency_cm-1": 603, "symmetry": "Ag", "relative_intensity": null, "raman_active": true, "kinetic_energy": "O 88%", "motion": "bends BO₃ groups"}, {"frequency_cm-1": 608, "symmetry": "Eu (⊥ c)", "relative_intensity": 2, "raman_active": false, "kinetic_energy": "O 91%", "motion": "bends BO₃ groups"}, {"frequency_cm-1": 751, "symmetry": "Eu (⊥ c)", "relative_intensity": 16, "raman_active": false, "kinetic_energy": "B 80%, O 20%", "motion": "bends BO₃ groups"}, {"frequency_cm-1": 756, "symmetry": "Au (∥ c)", "relative_intensity": 0, "raman_active": false, "kinetic_energy": "B 80%, O 20%", "motion": "bends BO₃ groups"}, {"frequency_cm-1": 767, "symmetry": "Eg", "relative_intensity": null, "raman_active": true, "kinetic_energy": "B 78%, O 22%", "motion": "bends BO₃ groups"}, {"frequency_cm-1": 771, "symmetry": "Ag", "relative_intensity": null, "raman_active": true, "kinetic_energy": "B 76%, O 24%", "motion": "bends BO₃ groups"}, {"frequency_cm-1": 931, "symmetry": "Au (∥ c)", "relative_intensity": 0, "raman_active": false, "kinetic_energy": "O 99%", "motion": "stretches B–O symmetrically"}, {"frequency_cm-1": 934, "symmetry": "Eu (⊥ c)", "relative_intensity": 1, "raman_active": false, "kinetic_energy": "O 99%", "motion": "stretches B–O symmetrically"}, {"frequency_cm-1": 937, "symmetry": "Eg", "relative_intensity": null, "raman_active": true, "kinetic_energy": "O 99%", "motion": "stretches B–O symmetrically"}, {"frequency_cm-1": 945, "symmetry": "Ag", "relative_intensity": null, "raman_active": true, "kinetic_energy": "O 99%", "motion": "stretches B–O symmetrically"}, {"frequency_cm-1": 1195, "symmetry": "Au (∥ c)", "relative_intensity": 100, "raman_active": false, "kinetic_energy": "B 76%, O 24%", "motion": "stretches B–O antisymmetrically"}, {"frequency_cm-1": 1200, "symmetry": "Eg", "relative_intensity": null, "raman_active": true, "kinetic_energy": "B 74%, O 26%", "motion": "stretches B–O antisymmetrically"}, {"frequency_cm-1": 1221, "symmetry": "Eu (⊥ c)", "relative_intensity": 16, "raman_active": false, "kinetic_energy": "B 74%, O 26%", "motion": "stretches B–O antisymmetrically"}, {"frequency_cm-1": 1292, "symmetry": "Ag", "relative_intensity": null, "raman_active": true, "kinetic_energy": "B 71%, O 29%", "motion": "stretches B–O antisymmetrically"}, {"frequency_cm-1": 1299, "symmetry": "Eu (⊥ c)", "relative_intensity": 83, "raman_active": false, "kinetic_energy": "B 73%, O 27%", "motion": "stretches B–O antisymmetrically"}, {"frequency_cm-1": 1309, "symmetry": "Eg", "relative_intensity": null, "raman_active": true, "kinetic_energy": "B 73%, O 27%", "motion": "stretches B–O antisymmetrically"}, {"frequency_cm-1": 1317, "symmetry": "Ag", "relative_intensity": null, "raman_active": true, "kinetic_energy": "B 72%, O 28%", "motion": "stretches B–O antisymmetrically"}, {"frequency_cm-1": 1317, "symmetry": "Au (∥ c)", "relative_intensity": 3, "raman_active": false, "kinetic_energy": "B 73%, O 27%", "motion": "stretches B–O antisymmetrically"}]}, "ground_state": {"method": "r²SCAN", "program": "dft", "energy_above_hull_meV_per_atom": 7, "magnetic_order": "none"}, "notes_on_the_results": {"notes": ["The second strongest line, at 1299 cm⁻¹, is 83% as strong as the strongest, so a small error could make them change places.", "The Born charges, as means over directions and each element's atoms, are 2.50 for Sr, 3.76 for Y, 2.04 for B and −1.93 for O."]}, "run_times": {"this_property": ["r²SCAN DFPT Γ-point phonons, permittivity and Born charges with their ground state (32 atoms, 3×3×3 k-mesh, 3×3×3 k-mesh for the density and further k-points of its own for the field's response): 45 s on 16 vCPUs (AMD EPYC)."]}}